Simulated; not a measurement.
{"formula": "Ba2PtSn6", "space_group": "P-3m1", "property": "electric field gradients and quadrupole couplings", "method": {"name": "r²SCAN", "program": "dft", "known_error": "These runs use's own PAW data, which differ from the ground state's."}, "notes": ["The gradients are for atoms at rest. Vzz is the tensor's principal value of largest size. A coupling is the size of eQVzz/h, for the isotope's tabulated quadrupole moment Q (Stone, IAEA, INDC(NDS)-0833, 2021).", "Spin–orbit coupling is left out, which can move the gradients at and beside Pt and Sn. In our tests it moved some heavy elements' by next to nothing, and Bi's in Bi₂Se₃ by over half.", "We haven't compared a gradient at Pt with measurement, so the known error doesn't cover it.", "The remaining notes are on the crystal's structure and ground state.", "r²SCAN puts grey tin, the reference for Sn, about 0.1 eV per atom too far below white tin, the metal (against the real difference in Mehl et al., arXiv:2010.07168). So a metal's formation energy can be about 0.1 eV too high for each Sn atom, as our fit to measured intermetallics also finds, with a wide scatter. That changes its energy above the hull only where elemental Sn is a competing phase."], "caution": "Some of these results are doubtful; see the notes after them.", "values": {"sites": {"Ba": {"Vzz_1e21_V_per_m2": 0.01}, "Pt": {"Vzz_1e21_V_per_m2": -16.4, "asymmetry": 0.0, "Vzz_axis": "along c"}, "Sn": {"Vzz_1e21_V_per_m2": -10.7, "asymmetry": 0.18}}}, "structure": {"cell": {"a": 7.091, "c": 6.046}, "sites": [["Ba", "2d", "1/3", "2/3", 0.1734], ["Pt", "1a", 0, 0, 0], ["Sn", "6i", 0.162, 0.838, 0.6879]], "relaxed_in": "r²SCAN", "starting_structure": "a calculated one from the Alexandria database"}, "ground_state": {"method": "r²SCAN", "program": "dft", "energy_above_hull_meV_per_atom": 62, "magnetic_order": "none"}, "notes_on_the_results": {"notes": ["By Löwdin's projections in the DFT code, Pt's d orbitals hold 9.08 electrons, and dxy + dx²−y² − (dxz + dyz)/2 − dz² is +0.08, with z along the axis of Vzz. These counts move charge from anions to cations, so they compare only between sites with like neighbours, and to about 0.03 electron. A positive imbalance makes Vzz more positive, but uneven p orbitals, which aren't counted, often outweigh it.", "The gradient at Pt is what is left of large parts that cancel.", "At Ba and Sn, a coarser mesh of k-points may change the gradient by up to a quarter, or by 0.04 × 10²¹ V/m² where it is small.", "At Ba the asymmetry comes out as 0.00, and 137Ba's coupling and highest NQR line as 0.05 and 0.025 MHz. Only Vzz is given as a value, and it shows only that the gradient is near zero, since in a metal so small a one may be mostly the k-mesh's noise."]}, "run_times": {"this_property": ["r²SCAN single point with electric field gradients (9 atoms, 1,944 k-points): 92 s on 4 vCPUs (Intel Xeon).", "r²SCAN single point with electric field gradients on a coarser k-mesh as a check (9 atoms, 900 k-points): 23 s on 4 vCPUs (Intel Xeon).", "r²SCAN single point (9 atoms, 384 k-points): 25 s on 4 vCPUs (AMD EPYC).", "Together these used 9.3 vCPU-minutes."]}}